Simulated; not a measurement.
{"formula": "C12H6N4O2Zn", "space_group": "Pc", "property": "Pockels effect", "method": {"name": "r²SCAN perturbation theory for χ⁽²⁾, the Raman tensors and the Born charges, and r²SCAN+rVV10 finite displacements for the vibrations at Γ, in a clamped cell at 0 K and at low optical frequency", "program": "The DFT code, with our own scripts for combining those by Veithen, Gonze and Ghosez's formula", "known_error": "In our tests on ten bulk crystals with gaps over 1.5 eV in r²SCAN, a main entry was typically 16% from the measured one and 0.6 to 1.3 times it, but three or four times off against films of AlN and GaN, and other entries were rougher."}, "notes": ["r is in Voigt's notation, with x along a, y along b and z normal to both. Symmetry gives the entries that aren't listed, and all change sign in the inverted crystal.", "Each largest value is over all polarisations of the light and directions of the field. The field's sense, which isn't given, is the one that makes r positive, and its parts' signs follow that.", "A field E changes the refractive index n by −n³rE/2.", "The groups that contain hydrogen are held in one orientation here. In a real crystal such groups often turn or are disordered, which can average their share of the effect away.", "The electrons' and the ions' parts are given for the six largest entries only.", "r²SCAN can make the gap of an oxide of Zn far too narrow and the electrons' response too large, as in our tests it made ZnO's d₃₃ three times what Zu et al. (arXiv:2304.14532) measured.", "The remaining notes are on the crystal's structure and ground state.", "The gap in r²SCAN+rVV10 is typically 20 to 30% too narrow, by our tests."], "values": {"largest_r_pm_per_V": 1.28, "largest_n3r_pm_per_V": 10.3, "largest_n3r_over_the_permittivity_along_the_field_pm_per_V": 2.55, "of_the_largest_r": {"light_polarised": "at θ = 61° from z and φ = 111° from x", "field": "at θ = 78° from z and φ = 125° from x", "electrons_part_pm_per_V": 0.89, "ions_part_pm_per_V": 0.39, "clamped_permittivity_along_the_field": 4.78}, "of_the_largest_n3r": {"light_polarised": "at θ = 71° from z and φ = 106° from x", "field": "at θ = 76° from z and φ = 137° from x", "refractive_index": 2.025, "r_pm_per_V": 1.24, "electrons_part_pm_per_V": 0.83, "ions_part_pm_per_V": 0.41}, "of_the_largest_n3r_over_the_permittivity": {"light_polarised": "along b", "field": "along a", "refractive_index": 2.073, "r_pm_per_V": 1.05, "electrons_part_pm_per_V": 0.55, "ions_part_pm_per_V": 0.5, "clamped_permittivity_along_the_field": 3.67, "vibrations_that_give_most": [{"frequency_cm-1": 105, "part_pm_per_V": 0.24, "kinetic_energy": "51% on N, 24% on C and 17% on Zn"}, {"frequency_cm-1": 1532, "part_pm_per_V": 0.23, "kinetic_energy": "77% on C and 12% on O"}]}, "r_pm_per_V": {"r21": 1.05, "r42": -0.82, "r11": -0.81, "r62": 0.74, "r23": -0.33, "r31": 0.22, "r13": -0.22, "r51": -0.16, "r53": 0.08, "r33": -0.01}, "electrons_parts_pm_per_V": {"r21": 0.55, "r42": -0.51, "r11": -0.37, "r62": 0.72, "r23": -0.42, "r31": 0.01}, "ions_parts_pm_per_V": {"r21": 0.5, "r42": -0.31, "r11": -0.44, "r62": 0.02, "r23": 0.1, "r31": 0.2}, "refractive_indices_for_light_polarised": {"at θ = 41° from z and φ = 0° from x": 1.505, "at θ = 49° from z and φ = 180° from x": 1.842, "along b": 2.073}}, "structure": {"cell": {"a": 4.766, "b": 10.628, "c": 10.413, "beta": 100.11}, "sites": [["Zn", "2a", -0.0048, 0.1453, -0.0009], ["C", "2a", 0.0223, 0.041, 0.7297], ["C", "2a", 0.0879, 0.7317, 0.2223], ["C", "2a", 0.1439, 0.5015, 0.2208], ["C", "2a", 0.1538, 0.1503, 0.6805], ["C", "2a", 0.2046, 0.3774, 0.6764], ["C", "2a", 0.2509, 0.3965, 0.1707], ["C", "2a", 0.3404, 0.1382, 0.5892], ["C", "2a", 0.3864, 0.6348, 0.0817], ["C", "2a", 0.4247, 0.4079, 0.0743], ["C", "2a", 0.4509, 0.2434, 0.5403], ["C", "2a", 0.4966, 0.475, 0.5332], ["C", "2a", 0.5352, 0.2932, 0.0195], ["O", "2a", 0.398, 0.1908, 0.0115], ["O", "2a", 0.7757, 0.301, 0.9837], ["N", "2a", 0.8126, 0.0776, 0.3524], ["N", "2a", 0.83, 0.1407, 0.2488], ["N", "2a", 0.9311, 0.0364, 0.8442], ["N", "2a", 0.9605, 0.0691, 0.1692], ["H", "2a", 0.0107, 0.4934, 0.2949], ["H", "2a", 0.2059, 0.3041, 0.2061], ["H", "2a", 0.3986, 0.0457, 0.5583], ["H", "2a", 0.5924, 0.233, 0.4701], ["H", "2a", 0.6355, 0.4672, 0.4616], ["H", "2a", 0.9368, 0.2796, 0.788]], "relaxed_in": "r²SCAN+rVV10", "starting_structure": "a measured one from the Crystallography Open Database"}, "ground_state": {"method": "r²SCAN+rVV10", "program": "dft", "energy_above_hull_meV_per_atom": 232, "magnetic_order": "none"}, "notes_on_the_results": {"notes": ["The electrons' response keeps r²SCAN's own gap, which is about 2.6 eV on its k-mesh, though a mesh can miss the band edges. The cell is clamped, as above its acoustic resonances, so the part that a piezoelectric strain adds is left out."]}, "run_times": {"this_property": ["r²SCAN DFPT Raman tensors and χ⁽²⁾ with their ground state (50 atoms, 45 k-points, further k-points of its own for the field's response): 7.6 min on 16 vCPUs (Intel Xeon).", "r²SCAN+rVV10 finite-difference Γ-point phonons with their ground state (50 atoms, 45 k-points): 38 min on 16 vCPUs (Intel Xeon).", "r²SCAN DFPT permittivity and Born charges with their ground state (50 atoms, 45 k-points, further k-points of its own for the field's response): 61 s on 16 vCPUs (Intel Xeon).", "Together these used 12 vCPU-hours."]}}